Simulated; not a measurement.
{"formula": "Rb2SiF6", "space_group": "Fm-3m", "property": "Seebeck coefficient against doping and temperature", "of": {"carriers": "holes"}, "method": {"name": "Boltzmann equation at a constant relaxation time, on r²SCAN's bands with spin–orbit coupling", "program": "The DFT code and BoltzTraP2 26.3.1", "known_error": "In our only tests with gaps over 1 eV in r²SCAN, on three oxides and TiCoSb, whose gaps reach 2.2 eV, it fell short of all 14 measured coefficients, typically by a third."}, "notes": ["BoltzTraP2 interpolated the bands from 37 k-points that symmetry leaves distinct, and misses further points near the edges by about 1 meV.", "Each mass is that of one parabolic band with as many holes and the same conductivity or Seebeck coefficient.", "While one sign of carrier conducts, the coefficient depends on how the relaxation time changes with energy, and not on its length. The second set of values has scattering in proportion to the density of states, which in doped crystals missed measurements by more, nearly always falling short, and sometimes had the wrong sign.", "Doping only moves the Fermi level in the static crystal's bands, which is crude at 10²¹ per cm³. Phonon drag and polarons are left out, and whether the crystal can be so doped or so heated isn't calculated.", "The remaining notes are on the crystal's structure and ground state.", "The gap of a halide in r²SCAN is typically 25 to 35% too narrow, by our tests."], "caution": "Some of these results are doubtful; see the notes after them.", "values": {"net_doping_per_cm3": [1e+18, 1e+19, 1e+20, 1e+21], "seebeck_coefficient_microvolt_per_K": {"300 K": [871, 673, 474, 275], "600 K": [900, 701, 503, 303], "900 K": [907, 709, 510, 310]}, "seebeck_coefficient_with_scattering_by_density_of_states_microvolt_per_K": {"300 K": [835, 637, 439, 243], "600 K": [888, 690, 491, 292], "900 K": [903, 705, 506, 306]}, "conductivity_over_relaxation_time_1e18_per_ohm_m_s": {"300 K": [0.0012, 0.012, 0.12, 1.1], "600 K": [0.00064, 0.0063, 0.063, 0.62], "900 K": [0.00043, 0.0043, 0.043, 0.42]}, "fermi_level_below_the_valence_band_top_eV": {"300 K": [-0.22, -0.16, -0.1, -0.03], "600 K": [-0.48, -0.36, -0.24, -0.12], "900 K": [-0.75, -0.57, -0.39, -0.21]}, "conductivity_mass_in_electron_masses": {"300 K": [24, 24, 24, 25], "600 K": [44, 44, 44, 46], "900 K": [65, 65, 66, 67]}, "seebeck_mass_in_electron_masses": {"300 K": [19, 19, 19, 18], "600 K": [12, 12, 12, 11], "900 K": [8.2, 8.2, 8.2, 7.9]}, "highest_power_factor_over_relaxation_time_1e10_W_per_m_K2_s": {"300 K": 8.5, "600 K": 5.6, "900 K": 4.0}, "doping_at_that_power_factor_per_cm3": {"300 K": 1e+21, "600 K": 1e+21, "900 K": 1e+21}, "seebeck_coefficient_at_that_power_factor_microvolt_per_K": {"300 K": 275, "600 K": 303, "900 K": 310}, "gap_of_these_bands_eV": 8.27}, "structure": {"cell": {"a": 8.406}, "sites": [["Rb", "8c", 0.25, 0.25, 0.25], ["Si", "4a", 0, 0, 0], ["F", "24e", 0.202, 0, 0]], "relaxed_in": "r²SCAN", "starting_structure": "a calculated one from the Materials Project"}, "ground_state": {"method": "r²SCAN", "program": "dft", "energy_above_hull_meV_per_atom": 0, "magnetic_order": "none"}, "notes_on_the_results": {"notes": ["The holes are so heavy that they may hop rather than move in bands, which the calculation assumes.", "The bands have a gap of 8.27 eV, against a gap of 8.28 eV without spin–orbit coupling.", "Within 0.3 eV of their top, the valence bands have maxima at Γ (one valley, shared by 2 bands) and at Γ (one valley, 0.03 eV lower).", "The highest power factor is sought among the dopings of 10¹⁷ to 10²¹ per cm³ that give the coefficient the carriers' own sign, and leave the Fermi level within 0.5 eV of the gap. At 300, 600 and 900 K it is still rising at one of those limits."]}, "run_times": {"this_property": ["r²SCAN+SOC single point with band energies, 2 runs (9 atoms, 4×4×4 k-mesh): 13 s (bands at 20 k-points) and 21 s (bands at 7 k-points) on 4 vCPUs.", "r²SCAN+SOC single point with band energies (9 atoms, 4×4×4 k-mesh, bands at 38 k-points): 7 s on 16 vCPUs (AMD EPYC).", "BoltzTraP2, band interpolation and Boltzmann transport (9 atoms, 10 bands, 37 irreducible k-points): 6 s on 4 vCPUs (Intel Xeon).", "BoltzTraP2, band interpolation and search for valleys (9 atoms, 10 bands, 37 irreducible k-points): 3 s on 4 vCPUs (Intel Xeon).", "Together these used 4.7 vCPU-minutes."]}}